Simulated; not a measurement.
{"formula": "InGaAs2", "space_group": "I-42d", "property": "point defect", "of": {"defect": "Ga on In's site"}, "method": {"name": "HSE06 supercell at one k-point, with the atoms held where r²SCAN+rVV10 left them after a search in PBEsol, and corrected for its size", "program": "VASP 6.6.1, with our DFT code for the band gap and the permittivities, and pydefect 0.10.1 for the correction", "known_error": "This sort of defect wasn't checked systematically, but donors' levels deeper than 0.1 eV were 0.3 eV from measured ones on average, and anion vacancies' 0.5 eV."}, "notes": ["VASP then ran HSE06 on one of the defect's structures and on the perfect cell, with the atoms held. Those are the states that were stable in r²SCAN or might become so, and the hybrid hasn't tested any other charge. The valence-band top is the perfect cell's highest level, moved by r²SCAN's step from its k-point to the true top, and the gap of 0.9 eV is HSE06's by our DFT code.", "An electron that might trap itself beside it wasn't sought. Only the nearest neighbours are listed, so longer bonds may be left out."], "caution": "Some of these results are doubtful; see the notes after them.", "values": {"host_band_gap_eV": 0.86, "stable_charges": [0], "transition_levels": []}, "structure": {"cell": {"a": 5.875, "c": 11.654}, "sites": [["In", "4a", 0, 0, 0], ["Ga", "4b", 0, 0, 0.5], ["As", "8d", 0.2757, 0.25, 0.125]], "relaxed_in": "r²SCAN+rVV10", "starting_structure": "a calculated one from the Alexandria database"}, "ground_state": {"method": "r²SCAN+rVV10", "program": "our DFT code", "energy_above_hull_meV_per_atom": 8, "magnetic_order": "none"}, "notes_on_the_results": {"notes": ["Charges from +2 to −2 were calculated, in a supercell of 48 atoms whose images lie 11.0 Å apart. There, at one mean-value k-point, away from Γ, VASP relaxed 14 defect structures with PBEsol, and then, with r²SCAN+rVV10, the best at each charge that the defect held. A relaxation stops, often at its first step in the second functional, once it is predicted to gain under 4 meV more in the first or 8 meV in the second, and that gain is counted. One that runs out of steps may have up to 50 meV left. The size correction (after Kumagai and Oba) uses a static permittivity of 13.8 to 13.9 by axis, from our DFT code's perturbation theory with r²SCAN. That functional gives this crystal a direct gap of only 0.53 eV, so the permittivity is a rough one, from a coarse k-mesh that avoids the points of high symmetry.", "The defect is neutral at every Fermi level, with no level found in the gap. No positive state was found to be stable in the gap. No negative state was found to be stable in the gap.", "Counting from the valence-band top, the study from r²SCAN+rVV10's energies, in the same gap, has no level in the gap.", "At a charge of 0, it has 4 As at 2.48 Å, where In had 4 As at 2.63 Å.", "The remaining notes are on the crystal's structure and ground state.", "Only estimates put some other structures of this formula higher, so one may still be lower. They rest partly on a stored DFT result in our DFT code's r²SCAN, shifted by a fit to the scale of our DFT code's r²SCAN+rVV10, and partly on a structure that a learned potential relaxed, and DFT didn't.", "At its size, the gap in r²SCAN+rVV10 is typically 20 to 40% too narrow, by our tests, and can be under half the real one."]}, "run_times": {"this_property": ["Our DFT code, r²SCAN single point, 2 runs (8 atoms): 7 s (75 k-points) and 13 s (200 k-points) on 4 vCPUs (AMD EPYC).", "Our DFT code, r²SCAN single point with band energies, 3 runs (8 atoms): from 10 s (5×5×5 k-mesh, bands at 4 k-points) to 21 s (147 k-points, bands at 70 k-points) on 4 vCPUs (AMD EPYC), summing to 42 s.", "Our DFT code, HSE06 single point (8 atoms, 75 k-points): 31 s on 16 vCPUs (AMD EPYC).", "Our DFT code, r²SCAN DFPT permittivity and Born charges with their ground state (8 atoms, 75 k-points): 9.6 min on 4 vCPUs (AMD EPYC).", "Our DFT code, r²SCAN DFPT Γ-point phonons with their ground state (8 atoms, 75 k-points): 8.4 min on 16 vCPUs (AMD EPYC).", "pydefect, finite-size charge corrections, 13 runs: 2 to 3 s each on 4 vCPUs (AMD EPYC), summing to 32 s.", "Its runs, timed or not, include those on the perfect crystal, and the semilocal search for the defect's structures."]}}